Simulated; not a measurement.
{"formula": "SrFeRhAs2", "space_group": "I-4m2", "property": "relaxed structure and formation energy", "method": {"name": "r²SCAN", "program": "dft", "known_error": "On magnetic metals in our tests, it missed measured formation enthalpies by 0.08 eV per atom and volumes by 2% on average. Its competing phases and elements may have used any of our builds. Put on one zero, their energies agreed within 0.13 meV per atom in nine of ten, but about one magnetic run in fifty ended in another state."}, "notes": ["A learned potential took the relaxation's first steps, and DFT finished it. No distortion of lower symmetry was looked for, except any that an order of spins or orbitals brings, so the crystal may be unstable against one.", "The hull is built from a list of measured and predicted phases of these elements, in the same method. Most of those were relaxed by a learned potential and then loosely by DFT, which in a few left the potential's cell as it was.", "In our tests the cohesive energies of 22 transition metals missed by 0.4 eV per atom on average, and a compound carries its elements' errors in proportion.", "The states at the Fermi level are averaged over about 0.1 eV.", "Our list of phases has no other structure of this formula, so none was compared.", "r²SCAN puts the magnetic metals Cr, Fe and Co too low in energy beside many of their compounds, so one that has been made can seem unstable, most of all where that element is among its competing phases. In our tests, the formation energies of CoSb, Co₂P, Zr₂Co, HfCo₂, FeGe, FeSi and Cr₃Si lay about 0.1 to 0.2 eV per atom above measured ones, but those of Pt's alloys with Cr or Fe (CrPt₃, FePt, FePt₃ and Fe₃Pt) lay about as far below.", "r²SCAN can give a metal moments that are too large, or that the real one lacks, and can choose the wrong order."], "caution": "Some of these results are doubtful; see the notes after them.", "values": {"formation_energy_eV_per_atom": -0.729, "energy_above_hull_meV_per_atom": 37, "cohesive_energy_eV_per_atom": 4.26, "band_gap_eV": 0.0, "states_at_fermi_level_per_eV_per_atom": 0.76, "unenhanced_sommerfeld_coefficient_mJ_per_K2_per_mol_of_atoms": 1.79, "density_g_per_cm3": 6.62, "volume_Å3_per_atom": 19.86, "magnetic_order": "antiferromagnetic", "kind_of_order_is_decided_in_this_method": true, "net_moment_μB_per_formula_unit": 0.0, "dimensions_of_bonding": 3, "is_polar": false, "nearest_neighbours_Å": {"Fe–As": 2.43, "Rh–As": 2.43, "Sr–As": 3.34}, "neighbours": {"Sr": "8 As at 3.34 Å [SrAs₈ cube]", "Fe": "4 As at 2.43 Å and 4 Rh at 2.90 Å [FeAs₄ tetrahedron, angles 107 to 115°]", "Rh": "4 As at 2.43 Å and 4 Fe at 2.90 Å [RhAs₄ tetrahedron, angles 107 to 115°]", "As": "2 Fe at 2.43 Å, 2 Rh at 2.43 Å and 4 Sr at 3.34 Å"}, "shortest_distances_of_other_pairs_Å": {"Sr–Fe": 3.6, "Sr–Rh": 3.6}, "lowest_mixture_of_other_formulas": [{"formula": "SrFe2As2", "space_group": "I4/mmm", "share_of_atoms": 0.5, "formation_energy_eV_per_atom": -0.642, "structure_is_from": "the Materials Project"}, {"formula": "SrRh2As2", "space_group": "I4/mmm", "share_of_atoms": 0.5, "formation_energy_eV_per_atom": -0.89, "structure_is_from": "the Materials Project"}], "energy_above_that_mixture_meV_per_atom": 37}, "structure": {"cell": {"a": 4.097, "c": 11.834}, "sites": [["Sr", "2a", 0, 0, 0], ["Fe", "2c", 0, 0.5, 0.25], ["Rh", "2d", 0, 0.5, 0.75], ["As", "4e", 0, 0, 0.3602]], "relaxed_in": "r²SCAN", "before_relaxation": {"source": "a calculated one, made by putting other elements into a structure from the Materials Project or the Crystallography Open Database and relaxing it with the learned potential PET-OMat", "space_group": "I-4m2", "cell": {"a": 4.038, "c": 11.959}, "sites": [["Sr", "2a", 0, 0, 0], ["Fe", "2c", 0, 0.5, 0.25], ["Rh", "2d", 0, 0.5, 0.75], ["As", "4e", 0, 0, 0.359]]}}, "notes_on_the_results": {"notes": ["Through its 8 As, Sr shares faces with 4 Sr, edges with 4 Sr, 4 Fe and 4 Rh, and corners with 8 Fe and 8 Rh. Through its 4 As, Fe shares edges with 4 Sr and 4 Rh, and corners with 8 Sr and 4 Fe (Fe–As–Fe 115°). Through its 4 As, Rh shares edges with 4 Sr and 4 Fe, and corners with 8 Sr and 4 Rh (Rh–As–Rh 115°).", "The formation energy is relative to fcc Sr (ferromagnetic in r²SCAN, unlike the real metal; the moments lower that metal by about 8 meV per Sr atom), ferromagnetic bcc Fe, fcc Rh and black As (not its usual form).", "In its magnetic order, a distortion strains the crystal by up to 0.8%, which is averaged out in the structure that is given."]}, "run_times": {"relaxation_and_ground_state": ["r²SCAN single point, 7 runs: from 5 s (5 atoms, 100 k-points, spin-polarised) to 33 s (10 atoms, 144 k-points, spin-polarised, light settings) on 4 vCPUs (AMD EPYC), summing to 2.5 min.", "r²SCAN single point (10 atoms, 560 k-points, spin-polarised): 18 s on 16 vCPUs (AMD EPYC).", "r²SCAN relaxation, 2 runs (5 atoms, 400 k-points): 15 s (6 steps) and 33 s (spin-polarised, 7 steps) on 4 vCPUs (AMD EPYC).", "r²SCAN relaxation, 3 runs (10 atoms, spin-polarised): from 18 s (225 k-points, 2 steps) to 35 s (225 k-points, 8 steps) on 16 vCPUs (AMD EPYC), summing to 76 s.", "r²SCAN single point (5 atoms, 288 k-points, spin-polarised, light settings): 25 s on 4 vCPUs (AMD EPYC).", "r²SCAN single point with band energies (10 atoms, 560 k-points, bands at 207 k-points, spin-polarised): 40 s on 16 vCPUs (AMD EPYC).", "Together these used 50 vCPU-minutes."]}}